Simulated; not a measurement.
{"formula": "V4O7", "space_group": "P-1", "property": "sound speeds, the Debye temperature, and rough estimates of the thermal conductivity", "method": {"name": "Christoffel's equation for sound, starting from the crystal as relaxed in revPBE", "program": "dft", "run_in": "revPBE", "by_quantity": ["Debye temperature, longitudinal speed of sound, transverse speed of sound: revPBE, from the elastic constants"], "in_general": "The elastic constants, from strained cells in the ground state's own method, give the speeds and the Debye temperature. Cahill's model gives the conductivity of a glass, and Slack's formula a rough one for the crystal, with no scattering calculated and the anharmonicity guessed from Poisson's ratio. In our test on 51 measured crystals, with r²SCAN's elastic constants, Slack's was typically off by a factor of 2.6, either way. The ground state's own program gives the stresses. Our own scripts fit the elastic constants to them, and apply the published formulas.", "caveats": ["The ground state's runs didn't search the filling of the open d or f shell, so a state of lower energy, perhaps with a gap, may have been missed."]}, "values": {"longitudinal_sound_speed_of_a_polycrystal_in_km/s": 8.08, "shear_sound_speed_of_a_polycrystal_in_km/s": 4.26, "Debye_mean_of_the_sound_speeds_in_km/s": 4.75, "highest_sound_speed_in_any_direction_in_km/s": 8.5, "lowest_sound_speed_in_any_direction_in_km/s": 3.63, "acoustic_impedance_of_a_polycrystal_in_MRayl": 37.1, "Debye_temperature_from_the_elastic_constants_in_K": 647, "least_lattice_thermal_conductivity_at_300_K_by_Cahill's_model_in_W/(m_K)": 1.44, "lattice_thermal_conductivity_at_300_K_by_Slack's_formula_in_W/(m_K)": null}, "structure": {"cell": {"a": 5.586, "b": 6.854, "c": 7.097, "alpha": 64.24, "beta": 70.45, "gamma": 75}, "sites": [["V", "2i", 0.1814, 0.1031, 0.2587], ["V", "2i", 0.187, 0.0933, 0.7613], ["V", "2i", 0.2822, 0.6284, 0.5855], ["V", "2i", 0.2896, 0.6277, 0.0816], ["O", "2i", 0.0268, 0.1702, 0.0198], ["O", "2i", 0.0831, 0.3885, 0.2546], ["O", "2i", 0.1688, 0.7737, 0.2981], ["O", "2i", 0.2044, 0.9474, 0.5646], ["O", "2i", 0.3536, 0.3334, 0.5936], ["O", "2i", 0.4028, 0.5334, 0.8388], ["O", "2i", 0.473, 0.8983, 0.859]], "relaxed_in": "revPBE", "starting_structure": "a measured one from the Crystallography Open Database"}, "notes_on_the_results": {"notes": ["Sound, from the elastic constants by the DFT code's revPBE: in a polycrystal 8.08 km/s lengthwise and 4.26 in shear, from a bulk modulus of 189 GPa, a shear modulus of 83.1 GPa and a density of 4.59 g/cm³. Its acoustic impedance is 37.1 MRayl.", "The three waves' speeds in km/s are 7.84, 4.67 and 4.21 along a; 7.90, 4.54 and 4.11 along b; 8.13, 4.29 and 3.76 along c. Over all directions they range from 3.63 to 8.50.", "Debye temperature: 647 K, from a mean speed of 4.75 km/s, which is over the single crystal's directions and weights the slowest waves most.", "Cahill's model gives 1.44 W/(m K) at 300 K for the conductivity that its lattice would have as a glass, which is roughly the least that it could have.", "In revPBE it is a metal, whose electrons carry and scatter heat, so Slack's estimate is left out."]}, "run_times": {"this_calculation": ["revPBE relaxation in a fixed cell for the elastic constants, 13 runs (22 atoms, 504 k-points, spin-polarised): from 3.3 min (5 steps) to 16 min (6 steps) on 16 vCPUs, summing to 1.7 h."]}}